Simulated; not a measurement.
{"formula": "MnPt5Zn4", "space_group": "P4/mmm", "property": "magnetocrystalline anisotropy and orbital moments", "method": {"name": "r²SCAN with spin–orbit coupling, in the projected form, by second variation, summed by tetrahedra", "program": "dft", "known_error": "On 20 ferromagnetic metals in our tests, given their measured structures and orders, it had the measured easy direction for 16 and the anisotropy constant within a factor of two for 10, but another order can reverse its sign. r²SCAN has no unique form for spins that can tilt. On 60 random magnets with small cells, in the DFT code but with smearing, older PAW data and coarser k-meshes, the spin–orbit part in its multicollinear form, which we trust less, differed from the projected form's by a median of 21%, and had the other sign for 6. In the projected form, second variation came within 10% of self-consistent runs for 56 of the 58 of those that had both."}, "notes": ["In the calculated order, spins are opposed in all of the Mn–Mn pairs at 2.85 Å and in none at 4.03 Å. The real crystal's pattern can be another.", "With so heavy an element, second variation can be a third off a self-consistent result.", "The anisotropy is for 0 K, and includes the dipolar energy. We haven't tested the orbital moments against measurements.", "The remaining notes are on the crystal's structure and ground state.", "r²SCAN can give a metal moments that are too large, or that the real one lacks, and can choose the wrong order."], "values": {"anisotropy_constant_MJ_per_m3": -0.59, "anisotropy_energy_meV_per_magnetic_atom": -0.52, "easy_plane_at_right_angles_to": "c", "direction_is_clear_of_the_k_point_error": true, "orbital_moments_μB": {"spins along c": {"Mn": 0.031}, "spins along a": {"Mn": 0.025}}}, "structure": {"cell": {"a": 2.852, "c": 17.546}, "sites": [["Mn", "1a", 0, 0, 0], ["Pt", "1d", 0.5, 0.5, 0.5], ["Pt", "2h", 0.5, 0.5, 0.1037], ["Pt", "2h", 0.5, 0.5, 0.3016], ["Zn", "2g", 0, 0, 0.2029], ["Zn", "2g", 0, 0, 0.4008]], "relaxed_in": "r²SCAN", "starting_structure": "a calculated one from the Alexandria database"}, "ground_state": {"method": "r²SCAN", "program": "dft", "energy_above_hull_meV_per_atom": 1, "magnetic_order": "antiferromagnetic"}, "notes_on_the_results": {"notes": ["Spin–orbit coupling is added to the collinear state by second variation. In r²SCAN the spin moments within atomic spheres are Mn ±4.05 μB.", "The spins lie in the plane at right angles to c. Along c they cost 0.52 meV per magnetic atom more, so K = −0.59 MJ/m³, to within about 0.03 from the k-points and how they are summed.", "In meV per magnetic atom, the energy along a less that along c is made of −0.63 from spin–orbit coupling in second variation with smearing, +0.03 from removing the smearing and +0.08 from the dipolar fields between the atoms (without a sample's shape). Half the change in each element's spin–orbit energy is Mn −0.40, Pt −0.15, Zn +0.00. That splits what two elements cause together equally between them, and would add up to the first part if second order were exact.", "Orbital moments are means over a site's atoms, projected on orthogonalised (Löwdin) atomic orbitals, in second variation, and positive where parallel to the atom's spin.", "The dipolar part is summed over the spin density of the run without spin–orbit coupling. It leaves out each atom's field on itself, taking an atom to be all the points that lie nearest to it.", "In its projected form, r²SCAN sees the spin density only along the direction that is being tested, so a tilt of the spins away from that direction has no exchange field.", "The finest k-mesh has 6,561 points. The directions' energies are summed on it by tetrahedra, which have no smearing but converge more slowly with the k-mesh. The density, the spin and orbital moments and the elements' shares have a Gaussian smearing of 0.1 eV. The PAW data and the cutoff, of 627 eV, are the defaults of the DFT code."]}, "run_times": {"this_property": ["r²SCAN single point (20 atoms, 243 k-points, spin-polarised): 97 s on 8 vCPUs (Intel Xeon).", "NumPy and SciPy, dipolar sum over the spin density: 18 s on 8 vCPUs (Intel Xeon).", "r²SCAN single point with force-theorem magnetic anisotropy, continued from the converged state, 2 runs (20 atoms, 243 k-points, spin-polarised): 16 min (1,944-point k-mesh for the non-self-consistent bands) and 35 min (6,561-point k-mesh for the non-self-consistent bands) on 8 vCPUs (Intel Xeon).", "Together these used 7.0 vCPU-hours."]}}